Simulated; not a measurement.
{"reaction": "ZrCp2(OEt)2 → ZrCp2(OEt) + OEt", "what": "Loss of OEt from bis(cyclopentadienyl)diethoxozirconium as a radical, in the gas", "ligands": {"Cp": "cyclopentadienyl", "OEt": "ethoxo"}, "about": "Each species is calculated as one uncharged molecule in vacuum, in its lowest form found, whatever its form in a real solid, liquid or vapour. Molecules are chosen to fill series, and some have never been made.", "series": ["Loss of OEt from MCp2(OEt)2 as a radical, in the gas", "Loss of X from ZrCp2X2 as a radical, in the gas", "Loss of OEt from Zr(OEt)ₙCp₄₋ₙ as a radical, in the gas"], "method": {"program": "The DFT code, in Gaussian basis sets, with all electrons and scalar relativity (X2C).", "structures": "Shapes, conformers and spins were searched with the learned potential OrbMol-v2. The lowest few of each spin were then relaxed in PBE0-D3(BJ), which also gave the harmonic vibrations. That used x2c-TZVPPall on C and H, and the energies' basis on other atoms.", "energies": "Single points on those structures, each with a search for lower electronic states, in x2c-TZVPPall (quadruple zeta from K on) with added diffuse functions, and with no counterpoise correction. Open shells are unrestricted, and so is a singlet where that lowers it. Each species has the spin that is lowest in ωB97M-V, which is the main method. ωB97M(2) is a double hybrid. Its second-order term can fail badly for a partly filled d shell, above all in the first row.", "CCSD(T)": "On restricted Hartree–Fock orbitals, in x2c-TZVPPall, plus MP2's change on going to x2c-QZVPPall with added diffuse functions. Hf to Hg instead have cc-pwCVTZ-PP and cc-pwCVQZ-PP, with core potentials. The valence is correlated, with any shells just under it, and the rest is frozen. It isn't extrapolated to a complete basis.", "thermal_terms": "An ideal gas at 1 bar, of rigid rotors with PBE0-D3(BJ)'s unscaled harmonic vibrations. The entropy of modes under about 100 cm⁻¹ is damped by Grimme's formula. Only one conformer counts, so entropies and free energies of floppy molecules are rough. All the methods share these terms, and the spin–orbit shift.", "charges_and_bond_orders": "Intrinsic charges and spin populations come from the DFT code's own form of intrinsic atomic orbitals, and bond orders are Wiberg–Mayer indices in similar orbitals.", "spin_orbit_coupling": "Its shift is that of self-consistent two-component PBE0, in a triple-zeta basis with spin–orbit core potentials on heavy atoms. A light degenerate radical has its first-order lowering instead, and a free F, Cl or Br atom has its hydride's shift plus that lowering (an atom's from the DFT code's built-in PBE atom)."}, "check_against_measurements": "This reaction counts as unchecked, as the check had too few cases like it. On 30 measured transition metals' bond enthalpies (nearly all to F, Cl or methyl, and none of them to Zr or Hf), ωB97M-V is off by a mean of 18 kJ/mol (4.8%), and passes the marks that were set beforehand.", "check_of_the_search": "Of 139 random reactions that were searched again, with 2.5 times the effort and other random starts, 0 of 263 species and 2 of 32 saddles came out over 4 kJ/mol lower. The largest fall in a barrier was 41 kJ/mol (13%). The reaction enthalpies moved by a mean of 0.1 kJ/mol (0.04%). That leaves out 1 whose repeat hadn't ended.", "products_less_reactants": {"enthalpy_at_298_K_kJ_per_mol": {"ωB97M-V": 391.9, "PBE0-D3(BJ)": 372.7, "r²SCAN-D4": 375.8, "ωB97M(2)": 399.8, "CCSD(T)": 403.1}, "agreement": "The 5 values agree on its sign. They span 30 kJ/mol, or 8% of ωB97M-V's.", "its_parts_kJ_per_mol": {"ωB97M-V electronic energy": 407.0, "spin–orbit shift": -0.1, "PBE0-D3(BJ) zero-point energy": -17.3, "heating to 298 K": 2.3}, "PBE0-D3(BJ)_entropy_at_298_K_J_per_mol_K": 216, "ωB97M-V_Gibbs_energy_at_1_bar_kJ_per_mol": {"298 K": 328, "500 K": 283, "700 K": 239}, "D3(BJ)_dispersion's_part_of_PBE0's_value_kJ_per_mol": 22.9}, "the_broken_bond_in_PBE0-D3(BJ)": {"ligand": "OEt", "distances_Å": {"Zr–O": 1.958}, "bond_order": 0.93, "relaxed_force_constant_N_per_m": 251, "ligand's_intrinsic_charge_e": -0.39, "ligand's_Bader_charge_e": -0.66, "electronic_energy_to_part_the_unrelaxed_fragments_kJ_per_mol": 443, "their_relaxation_afterwards_kJ_per_mol": {"the rest": -50, "the ligand": -5}}, "ceilings_on_the_rate": {"method": "A rough ceiling, as no path was searched: the equilibrium constant, times the rate at which the two products would rejoin if every collision of hard spheres 5 Å across did so, and at most kT/h. A barrier to rejoining, a change of spin or the need to line up makes the real rate lower, perhaps by powers of ten. It's the forward rate alone, in the high-pressure limit, so a small molecule at a reactor's pressure can be far slower, and a surface far faster. The rates aren't checked against measurements, and an error of 10 kJ/mol changes one 8-fold at 300 °C. The methods share their entropies, whose error can be tenfold too, and isn't in the spread.", "200 °C": {"log10_of_the_rate_per_s": {"ωB97M-V": -22.1, "PBE0-D3(BJ)": -20.0, "r²SCAN-D4": -20.3, "ωB97M(2)": -23.0, "CCSD(T)": -23.3}, "spread_across_methods_in_powers_of_ten": 3.4, "in_ωB97M-V": {"set_by": "the products' parting", "ΔH_kJ_per_mol": 391, "log10_of_the_prefactor_of_exp(−ΔH/RT)_per_s": 21.1}}, "300 °C": {"log10_of_the_rate_per_s": {"ωB97M-V": -14.6, "PBE0-D3(BJ)": -12.8, "r²SCAN-D4": -13.1, "ωB97M(2)": -15.3, "CCSD(T)": -15.6}, "spread_across_methods_in_powers_of_ten": 2.8, "in_ωB97M-V": {"set_by": "the products' parting", "ΔH_kJ_per_mol": 390, "log10_of_the_prefactor_of_exp(−ΔH/RT)_per_s": 21.0}}, "400 °C": {"log10_of_the_rate_per_s": {"ωB97M-V": -9.3, "PBE0-D3(BJ)": -7.8, "r²SCAN-D4": -8.0, "ωB97M(2)": -9.9, "CCSD(T)": -10.1}, "spread_across_methods_in_powers_of_ten": 2.4, "in_ωB97M-V": {"set_by": "the products' parting", "ΔH_kJ_per_mol": 389, "log10_of_the_prefactor_of_exp(−ΔH/RT)_per_s": 20.9}}}, "species": [{"species": "ZrCp2(OEt)2", "name": "bis(cyclopentadienyl)diethoxozirconium", "formula": "C14H20O2Zr", "spin": "singlet", "starts_relaxed": {"by the learned potential": 48, "by DFT, until clearly higher": 2}, "in_PBE0-D3(BJ)": {"bonds_to_the_centre": [{"ligand": "Cp", "count": 2, "binds": "by 5 of its 5 possible donor atoms", "distances_Å": {"Zr–C": [2.541, 2.555, 2.562, 2.563, 2.569]}, "sum_of_those_bonds'_orders": 1.09, "ligand's_intrinsic_charge_e": -0.33}, {"ligand": "OEt", "count": 2, "distances_Å": {"Zr–O": 1.958}, "bond_order": 0.93, "relaxed_force_constant_N_per_m": 251, "ligand's_intrinsic_charge_e": -0.39}], "angles_degrees": {"Cp–Zr–Cp": [128], "Cp–Zr–O": [106, 107], "O–Zr–O": [101]}, "centre's_charge_e": {"intrinsic": 1.45, "Bader": 2.36}, "dipole_moment_D": 0.45, "highest_filled_level_eV": -6.34, "orbital_gap_eV": 6.06, "zero_point_energy_kJ_per_mol": 811.4, "entropy_at_298_K_J_per_mol_K": 577, "strongest_harmonic_infrared_bands_[cm⁻¹,km/mol]": [[813, 379], [1185, 376], [1207, 348], [2972, 182], [3124, 130]], "atoms_Å": "Zr 0.000 0.000 0.000; C -0.581 2.430 -0.534; C 0.547 2.132 -1.312; C 1.639 1.921 -0.436; C 1.182 2.105 0.878; C -0.195 2.394 0.829; H -1.571 2.641 -0.907; H 0.573 2.048 -2.388; H 2.643 1.652 -0.727; H 1.765 1.965 1.774; H -0.834 2.584 1.678; C -2.502 0.106 0.521; C -1.997 -0.941 1.306; C -1.574 -1.975 0.437; C -1.833 -1.567 -0.881; C -2.383 -0.272 -0.840; H -2.903 1.037 0.888; H -1.921 -0.948 2.383; H -1.120 -2.908 0.735; H -1.578 -2.115 -1.773; H -2.687 0.316 -1.692; C 3.225 -1.441 -1.754; C 1.977 -0.857 -2.384; O 0.905 -0.868 -1.503; H 3.048 -2.471 -1.442; H 4.058 -1.430 -2.461; H 3.511 -0.868 -0.869; H 1.713 -1.432 -3.281; H 2.183 0.171 -2.721; C 2.025 -2.867 1.793; C 1.201 -1.754 2.407; O 1.014 -0.707 1.518; H 2.169 -3.682 2.507; H 3.004 -2.494 1.489; H 1.528 -3.265 0.905; H 1.705 -1.376 3.307; H 0.230 -2.154 2.736"}}, {"species": "ZrCp2(OEt)", "name": "bis(cyclopentadienyl)(ethoxo)zirconium", "formula": "C12H15OZr", "spin": "doublet", "⟨S²⟩_in_ωB97M-V": 0.752, "starts_relaxed": {"by the learned potential": 32, "by DFT, until clearly higher": 4}, "in_PBE0-D3(BJ)": {"bonds_to_the_centre": [{"ligand": "Cp", "count": 1, "binds": "by 5 of its 5 possible donor atoms", "distances_Å": {"Zr–C": [2.49, 2.492, 2.499, 2.529, 2.532]}, "sum_of_those_bonds'_orders": 1.24, "ligand's_intrinsic_charge_e": -0.35}, {"ligand": "Cp", "count": 1, "binds": "by 5 of its 5 possible donor atoms", "distances_Å": {"Zr–C": [2.48, 2.499, 2.506, 2.556, 2.557]}, "sum_of_those_bonds'_orders": 1.19, "ligand's_intrinsic_charge_e": -0.37}, {"ligand": "OEt", "count": 1, "distances_Å": {"Zr–O": 1.946}, "bond_order": 0.98, "relaxed_force_constant_N_per_m": 287, "ligand's_intrinsic_charge_e": -0.37}], "angles_degrees": {"Cp–Zr–Cp": [133], "Cp–Zr–O": [111, 116]}, "centre's_charge_e": {"intrinsic": 1.1, "Bader": 1.86}, "centre's_intrinsic_spin_population": 0.95, "dipole_moment_D": 0.5, "highest_filled_level_eV": -4.17, "orbital_gap_eV": 3.15, "zero_point_energy_kJ_per_mol": 624.9, "entropy_at_298_K_J_per_mol_K": 514, "strongest_harmonic_infrared_bands_[cm⁻¹,km/mol]": [[532, 62], [792, 209], [1203, 448], [2971, 86], [3125, 64]], "atoms_Å": "Zr 0.000 0.000 0.000; C 1.205 2.034 -0.808; C 2.176 1.291 -0.098; C 1.802 1.255 1.254; C 0.592 1.974 1.401; C 0.240 2.476 0.126; H 1.226 2.263 -1.863; H 3.035 0.800 -0.530; H 2.324 0.732 2.041; H 0.067 2.155 2.326; H -0.623 3.082 -0.097; C -2.351 -0.745 0.446; C -1.875 -1.484 -0.659; C -1.691 -0.592 -1.742; C -2.085 0.695 -1.306; C -2.485 0.602 0.037; H -2.595 -1.139 1.421; H -1.645 -2.537 -0.662; H -1.357 -0.853 -2.735; H -2.057 1.596 -1.900; H -2.821 1.419 0.658; C 1.855 -3.000 2.118; C 2.116 -2.362 0.770; O 1.028 -1.615 0.344; H 0.983 -3.656 2.066; H 2.715 -3.591 2.441; H 1.658 -2.234 2.870; H 2.335 -3.141 0.027; H 3.011 -1.723 0.831"}}, {"species": "OEt", "name": "ethoxyl radical", "formula": "C2H5O", "smiles": "CC[O]", "spin": "doublet", "⟨S²⟩_in_ωB97M-V": 0.754}], "run_times": ["search over shapes, conformers and spins, with the learned potential OrbMol-v2, 3 runs (8 to 37 atoms): 22 to 747 s each on 4 vCPUs (AMD EPYC).", "PBE0-D3(BJ) relaxations and vibrations, in the DFT code, 2 runs (29 to 37 atoms): 690 to 1,305 s each on 16 vCPUs (AMD EPYC).", "single points in four functionals, with PBE0's charges and bond orders, in the DFT code, 2 runs (29 to 37 atoms): 331 to 349 s each on 16 vCPUs (AMD EPYC).", "PBE0-D3(BJ) relaxations and vibrations, in the DFT code (8 atoms): 45 s on 4 vCPUs (AMD EPYC).", "single points in four functionals, with PBE0's charges and bond orders, in the DFT code (8 atoms): 31 s on 4 vCPUs (AMD EPYC).", "PBE0 single points without and with spin–orbit coupling, in the DFT code (37 atoms): 48 s on 16 vCPUs (AMD EPYC).", "CCSD(T) in a triple-zeta basis, and MP2 in a quadruple-zeta one, in the DFT code, 2 runs (29 to 37 atoms): 130 to 226 s each on one H200.", "PBE0 single points without and with spin–orbit coupling, in the DFT code (29 atoms): 411 s on 8 vCPUs (AMD EPYC).", "PBE0 single points without and with spin–orbit coupling, in the DFT code (8 atoms): 19 s on 4 vCPUs (AMD EPYC).", "CCSD(T) in a triple-zeta basis, and MP2 in a quadruple-zeta one, in the DFT code (8 atoms): 27 s on 8 vCPUs (AMD EPYC).", "PBE0-D3(BJ) single points of the two unrelaxed fragments, in the DFT code (29 atoms): 27 s on 16 vCPUs (AMD EPYC)."]}